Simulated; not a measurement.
{"formula": "RbK2Br3", "space_group": "P-3m1", "property": "phonon spectrum", "method": {"name": "harmonic phonons by finite displacements in r²SCAN+rVV10", "program": "The DFT code for the forces and phonopy 4.13 for the interpolation, with our own scripts for the force constants and sums", "known_error": "In our tests of r²SCAN on insulators without moments, the highest optical frequency at Γ, without any longitudinal shift, was typically 1.3% from the measured one (91 crystals) and the entropy at 298 K 1.2% (62), with nine in ten within about 6 and 4%, but one soft polar mode was 30% too low."}, "notes": ["The force constants are from frozen waves at 8 distinct wavevectors, on a superlattice that is at least 16 Å across.", "The LO–TO splitting is from Born charges and ε∞ found by perturbation theory with r²SCAN.", "The optical frequencies at Γ are without the shift of the longitudinal modes.", "The sums over the modes are given whether or not the crystal survives to each temperature, and leave out anharmonicity and thermal expansion.", "An instability between the calculated wavevectors could be missed, as could a weak one to a uniform strain.", "The Debye temperature is that of a Debye spectrum with the same mean frequency, and can lie far from the usual one, which rests on the sound waves.", "The dispersion's lines are in the reciprocal axes of the conventional cell, and run from Γ up to the wave that doubles the primitive cell. A point with * is interpolated, which is least sure for the lowest branches, and can make a real mode imaginary. At ζ = 0 the longitudinal modes have their shift for that direction.", "The remaining notes are on the crystal's structure and ground state.", "The gap of a halide in r²SCAN+rVV10 is typically 25 to 35% too narrow, by our tests."], "values": {"has_imaginary_modes": false, "highest_frequency_cm-1": 162, "optical_frequencies_at_gamma_cm-1": [56, 56, 61, 61, 72, 79, 90, 90, 109, 112, 112, 120, 120, 137, 153], "highest_longitudinal_frequency_at_gamma_cm-1": 162, "frequencies_at_zone_boundary_cm-1": {"A": [29, 29, 33, 33, 37, 42, 76, 76, 84, 84, 95, 113, 113, 120, 120, 121, 154, 161], "M": [36, 36, 60, 63, 65, 72, 76, 77, 82, 91, 97, 105, 112, 113, 123, 125, 132, 141], "L": [40, 49, 49, 57, 64, 75, 75, 77, 86, 90, 94, 104, 114, 115, 123, 124, 131, 142]}, "dispersion_cm-1": {"(ζ, 0, 0)": {"ζ = 0": [0, 0, 0, 56, 56, 61, 61, 72, 79, 90, 92, 109, 112, 112, 120, 137, 153, 159], "ζ = 1/8*": [18, 20, 32, 47, 49, 58, 68, 79, 84, 88, 93, 107, 113, 117, 120, 132, 146, 157], "ζ = 1/4*": [33, 39, 44, 44, 50, 62, 75, 84, 85, 87, 98, 103, 113, 122, 122, 126, 134, 151], "ζ = 3/8*": [37, 40, 50, 55, 59, 72, 74, 83, 89, 89, 94, 105, 113, 115, 123, 126, 130, 144], "ζ = 1/2": [36, 36, 60, 63, 65, 72, 76, 77, 82, 91, 97, 105, 112, 113, 123, 125, 132, 141]}, "(ζ, ζ, 0)": {"ζ = 0": [0, 0, 0, 56, 56, 61, 61, 72, 79, 90, 92, 109, 112, 112, 120, 137, 153, 159], "ζ = 1/6": [29, 42, 42, 57, 63, 66, 68, 79, 81, 93, 100, 101, 116, 119, 122, 129, 130, 147], "ζ = 1/4*": [43, 51, 51, 65, 67, 70, 73, 75, 87, 89, 97, 102, 115, 119, 123, 124, 131, 135], "ζ = 1/3": [52, 54, 54, 64, 66, 66, 81, 81, 82, 93, 97, 97, 115, 115, 125, 129, 129, 129], "ζ = 1/2": [36, 36, 60, 63, 65, 72, 76, 77, 82, 91, 97, 105, 112, 113, 123, 125, 132, 141]}, "(0, 0, ζ)": {"ζ = 0": [0, 0, 0, 56, 56, 61, 61, 72, 79, 90, 90, 112, 112, 120, 120, 125, 153, 162], "ζ = 1/8*": [8, 8, 10, 52, 52, 65, 65, 67, 83, 89, 89, 112, 112, 120, 120, 124, 153, 162], "ζ = 1/4*": [16, 16, 20, 45, 45, 58, 70, 70, 88, 88, 89, 112, 112, 120, 120, 123, 153, 161], "ζ = 3/8*": [23, 23, 30, 39, 39, 50, 74, 74, 86, 86, 93, 113, 113, 120, 120, 121, 154, 161], "ζ = 1/2": [29, 29, 33, 33, 37, 42, 76, 76, 84, 84, 95, 113, 113, 120, 120, 121, 154, 161]}}, "density_of_states": {"bin_width_cm-1": 10, "percent_of_modes": [0, 1, 2, 5, 7, 9, 9, 10, 10, 10, 5, 11, 12, 6, 3, 1, 0]}, "mean_frequency_cm-1": 88, "mean_frequency_by_element_cm-1": {"Rb": 76, "K": 112, "Br": 76}, "debye_temperature_of_the_mean_frequency_K": 169, "widest_gap_cm-1": 0, "zero_point_energy_meV_per_atom": 16.4, "vibrational_free_energy_meV_per_atom": {"50 K": 15, "100 K": 6, "200 K": -27, "298 K": -72, "600 K": -254, "1000 K": -555}, "vibrational_entropy_J_per_K_mol_atoms": {"50 K": 9.9, "100 K": 22.9, "200 K": 38.8, "298 K": 48.5, "600 K": 65.8, "1000 K": 78.5}, "isochoric_heat_capacity_J_per_K_mol_atoms": {"50 K": 15.0, "100 K": 21.6, "200 K": 24.0, "298 K": 24.5, "600 K": 24.8, "1000 K": 24.9}, "isochoric_specific_heat_at_298_K_J_per_g_K": 0.365, "mean_on_site_force_constant_N_per_m": {"Rb": 33, "K": 31, "Br": 31}, "rms_displacement_along_one_axis_at_298_K_Å": {"Rb": 0.168, "K": 0.167, "Br": 0.167}, "rms_displacement_along_one_axis_at_0_K_Å": {"Rb": 0.056, "K": 0.067, "Br": 0.057}, "rms_displacement_by_axis_at_298_K_Å": {"Rb": {"c": 0.167, "perpendicular to c": 0.169}, "K": {"c": 0.168, "perpendicular to c": 0.167}, "Br": {"c": 0.167, "perpendicular to c": 0.168}}}, "structure": {"cell": {"a": 4.691, "c": 11.528}, "sites": [["Rb", "1a", 0, 0, 0], ["K", "2d", "1/3", "2/3", 0.339], ["Br", "1b", 0, 0, 0.5], ["Br", "2d", "1/3", "2/3", 0.8218]], "relaxed_in": "r²SCAN+rVV10", "starting_structure": "a calculated one from the Open Quantum Materials Database"}, "ground_state": {"method": "r²SCAN+rVV10", "program": "dft", "energy_above_hull_meV_per_atom": 3, "magnetic_order": "none"}, "notes_on_the_results": {"notes": ["The zone's boundary is listed only where a wave doubles the cell. The softest mode there has 52% of its kinetic energy on Br and 40% on Rb, and moves the atoms mostly perpendicular to c. Rb moves furthest.", "The spectrum has no gap wider than 6 cm⁻¹."]}, "run_times": {"this_property": ["r²SCAN+rVV10 single point, 26 runs: from 10 s (6 atoms, 72 k-points) to 37 s (12 atoms, 36 k-points) on 4 vCPUs (Intel Xeon), summing to 11 min.", "r²SCAN+rVV10 single point, 16 runs: from 13 s (18 atoms, 24 k-points) to 35 s (36 atoms, 12 k-points) on 16 vCPUs (Intel Xeon), summing to 6.7 min.", "r²SCAN DFPT permittivity and Born charges with their ground state (6 atoms, 50 k-points, further k-points of its own for the field's response): 21 s on 4 vCPUs (Intel Xeon).", "phonopy, phonon spectrum and thermal properties from given force constants (6 atoms): 3 s on 4 vCPUs (AMD EPYC).", "phonopy, phonon density of states from given force constants (6 atoms): 3 s on 4 vCPUs (AMD EPYC).", "phonopy, phonon dispersion from given force constants (6 atoms): 3 s on 4 vCPUs (AMD EPYC).", "Together these used 2.6 vCPU-hours."]}}